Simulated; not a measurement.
{"what": "The passage of one Ti atom through hexagonal bilayer SiO₂ with no defect.", "series": ["Metals through hexagonal bilayer SiO₂ with no defect (the metal changes)", "Ti through openings in hexagonal bilayer SiO₂ (the opening changes)", "Ti through sheets with no defect (the sheet changes)"], "method": "Plane-wave PAW DFT in our DFT code, with a smooth cutoff about 540 eV, Gaussian smearing of 0.01 eV, a dipole correction and a search for lower electronic states at each minimum and top. Structures, and every value that names no other method, are from r²SCAN+rVV10 on Γ alone, at its own lattice constant. The values of HSE06+rVV10, rev-vdW-DF2, RPBE are single points at those structures, and not their own minima or saddles. HSE06's rVV10 has our DFT code's own fitted damping. RPBE has no dispersion. The periodic cell is neutral, with one guest, and the sheet free-standing, with no substrate, metal film or field. Energies are static, with no zero-point or thermal terms, and with collinear spin and no spin–orbit coupling.", "search": "The learned potential PET-MAD-S 1.6 proposed the structures: it dropped the atom on up to ten spots of each face (or of one, where they're alike) and put it at 16 random places in the sheet, all within 3.2 Å of the cell's middle, and relaxed 8 ways through, of which 3 had their minima relaxed in DFT. The minima and tops given here were then relaxed in r²SCAN+rVV10, with every atom free and the cell fixed, the tops by a climbing elastic band. The atom was also dropped on any of the usual sites that those lacked in r²SCAN+rVV10 itself. The path is the lowest over all those hops, which may be joined through copies by symmetry. Hops that looked far lower than the highest weren't climbed. No path was tried on which the atom stays behind in place of one of the sheet's, so a lower route may exist.", "lab_check": "The barriers are unchecked, as we found no measured one for a metal's passage through a known opening. Against related measurements, mostly on supported sheets or bulk crystals, r²SCAN+rVV10 missed two of our marks. Taking a top under the free atom's energy plus 0.3 eV as passable, it gave 4 of 5 reported outcomes (3 of them inferred with DFT's help), but not the only one that was blocked, Au at bilayer silica. For K on graphene it gave a binding 46% (0.46 eV) stronger, and a height just over 7% lower, than those on graphite, against marks of 25% and 7%. It met our marks on 6 bond lengths in graphene's holes (1.2% off on average; 4 are EXAFS fits of N-doped carbon powders) and on adatoms' sites and magnetism (5 of 6 right, but not Co's site).", "known_errors": "The search can miss a lower path or minimum. A second one, with other random starts and twice the effort, moved 5 of 58 random cases' barriers by over 0.1 eV: one down by 0.4 eV (53%), and four up by 8 to 14%. Another learned potential led DFT to a barrier over 0.1 eV lower in 2 of 27 (by 4 to 5%), and to such a deeper minimum in 1 of 28 (by 7% of its binding). Cells about twice as large moved 10 barriers by 0.05 eV on average (1.5% of their mean, but 45% of the smallest), and their binding energies by up to 7%, though the cases that depend most on the k-mesh weren't among them. In 4 cases VASP, on the same structures, differed by up to 0.02 eV in the barrier (at most 8%) and up to 0.13 eV in the binding energy (29% of that one).", "definitions": "A minimum counts if the guest has pulled none of the sheet's atoms from its place, or else only where no other was found. A landing is the lowest such one that an atom dropped from that side relaxed into, which can lie within the sheet, or at which the proposed paths stopped at over 2.6 Å from the middle on that side, if the way from there has the same top. A barrier is the path's top over that landing, so it leaves out the energy to get away again afterwards. The binding energy is the free atom's and the empty sheet's, less that of the deepest minimum that counts, which needn't lie on the path. A height is over the sheet's middle plane, as that lies about the atom. The solid metal is hcp Ti.", "empty_sheet": {"cell": "Si28O56", "unstrained_lattice_constant_A": 5.262, "faces_are_alike": true, "widest_straight_channel_radius_to_the_nuclei_A": 2.62, "cell_moment_muB": {"r²SCAN+rVV10": 0.0, "HSE06+rVV10": 0.0, "rev-vdW-DF2": 0.0, "RPBE": 0.0}, "highest_filled_and_lowest_empty_level_from_the_upper_vacuum_eV": {"r²SCAN+rVV10": [-8.43, -2.34], "HSE06+rVV10": [-9.31, -2.25]}}, "free_atom_moment_muB": {"r²SCAN+rVV10": 4.0, "HSE06+rVV10": 2.0, "rev-vdW-DF2": 3.47, "RPBE": 3.67}, "energies": {"barrier_from_above_eV": {"r²SCAN+rVV10": 0.53, "HSE06+rVV10": 0.57, "rev-vdW-DF2": 0.5, "RPBE": 0.91}, "binding_energy_eV": {"r²SCAN+rVV10": 0.27, "HSE06+rVV10": 0.15, "rev-vdW-DF2": 0.31, "RPBE": -0.05}, "top_over_the_free_atom_eV": {"r²SCAN+rVV10": 0.26, "HSE06+rVV10": 0.43, "rev-vdW-DF2": 0.19, "RPBE": 0.97}, "deepest_minimum_over_the_solid_metal_eV": {"r²SCAN+rVV10": 4.6}, "top_over_the_solid_metal_eV": {"r²SCAN+rVV10": 5.13}}, "agreement": {"barrier_from_above": "The 4 functionals span 0.41 eV (77% of r²SCAN+rVV10's value), and agree on the sign.", "binding_energy": "The 4 functionals span 0.36 eV (133% of r²SCAN+rVV10's value), and differ in sign.", "top_over_the_free_atom": "The 4 functionals span 0.78 eV (300% of r²SCAN+rVV10's value), and agree on the sign."}, "rates": {"about": "log₁₀ of the passages a second of an atom at the upper landing, by Arrhenius's law with an assumed, and not calculated, attempt frequency of 10¹³ per second. It leaves out getting away on the far side, and the atom's leaving by easier ways.", "at_100_C": {"r²SCAN+rVV10": 5.8, "HSE06+rVV10": 5.3, "rev-vdW-DF2": 6.2, "RPBE": 0.7, "spread_in_decades": 5.5}, "at_400_C": {"r²SCAN+rVV10": 9.0, "HSE06+rVV10": 8.7, "rev-vdW-DF2": 9.3, "RPBE": 6.2, "spread_in_decades": 3.1}}, "landing_from_above": {"height_A": 4.61, "nearest_neighbours_A": {"O": [2.45]}, "guest_hirshfeld_moment_muB": 3.67, "guest_bader_charge_e": 0.15, "largest_move_of_a_sheet_atom_A": 0.07, "cell_moment_muB": {"r²SCAN+rVV10": 4.0, "HSE06+rVV10": 4.0, "rev-vdW-DF2": 3.63, "RPBE": 3.76}, "highest_filled_and_lowest_empty_level_from_the_upper_vacuum_eV": {"r²SCAN+rVV10": [-2.77, -2.63], "HSE06+rVV10": [-3.41, -2.54]}}, "top_of_the_path": {"height_A": 1.2, "nearest_neighbours_A": {"O": [2.61, 2.63, 2.67, 2.68], "Si": [3.0, 3.02, 3.1, 3.11, 3.14, 3.15]}, "guest_hirshfeld_moment_muB": 2.94, "guest_bader_charge_e": 0.47, "largest_move_of_a_sheet_atom_A": 0.28, "cell_moment_muB": {"r²SCAN+rVV10": 4.0, "HSE06+rVV10": 4.0, "rev-vdW-DF2": 4.0, "RPBE": 4.0}, "highest_filled_and_lowest_empty_level_from_the_upper_vacuum_eV": {"r²SCAN+rVV10": [-3.19, -2.33], "HSE06+rVV10": [-3.65, -2.28]}, "energy_of_bending_the_sheet_alone_eV": 0.36}, "path": {"about": "From above to below, in r²SCAN+rVV10. Energies count from the landing from above, and the images' include the smearing's entropy.", "steps": [{"minimum_eV": 0.0, "height_A": 4.61, "nearest_neighbours_A": {"O": [2.45]}}, {"hop": "climbed", "top_eV": 0.02, "images_height_A": [4.61, 4.48, 4.24, 3.96, 3.9], "images_eV": [0.0, 0.0, 0.0, 0.02, 0.02], "images_cell_moment_muB": [4.0, 4.0, 4.0, 4.0, 4.0]}, {"minimum_eV": 0.02, "height_A": 3.9, "nearest_neighbours_A": {"O": [3.05, 3.05, 3.05, 3.27, 3.27, 3.27]}}, {"hop": "climbed", "top_eV": 0.53, "images_height_A": [3.9, 3.23, 2.57, 1.86, 1.2, 0.78, 0.23, 0.01, -0.0], "images_eV": [0.02, 0.13, 0.13, 0.17, 0.53, 0.37, 0.3, 0.25, 0.25], "images_cell_moment_muB": [4.0, 4.0, 4.0, 4.0, 4.0, 4.0, 4.0, 4.0, 4.0]}, {"minimum_eV": 0.25, "height_A": -0.0, "nearest_neighbours_A": {"O": [2.5, 2.5], "Si": [3.08, 3.08, 3.08, 3.08]}}, {"hop": "climbed", "top_eV": 0.53, "images_height_A": [-0.0, -0.0, -0.21, -0.78, -1.2, -2.08, -2.55, -3.37, -3.9], "images_eV": [0.25, 0.26, 0.29, 0.36, 0.53, 0.09, 0.09, 0.08, 0.02], "images_cell_moment_muB": [4.0, 4.0, 4.0, 4.0, 4.0, 4.0, 2.0, 4.0, 4.0]}, {"minimum_eV": 0.02, "height_A": -3.9, "nearest_neighbours_A": {"O": [3.05, 3.05, 3.05, 3.27, 3.27, 3.27]}}, {"hop": "a copy of another by symmetry", "top_eV": 0.02, "images_height_A": [-3.9, -3.96, -4.24, -4.48, -4.61], "images_eV": [0.02, 0.02, 0.0, 0.0, 0.0], "images_cell_moment_muB": [4.0, 4.0, 4.0, 4.0, 4.0]}, {"minimum_eV": 0.0, "height_A": -4.61, "nearest_neighbours_A": {"O": [2.45]}}], "higher_paths_tops_eV": [1.01]}, "structures": {"about": "Cartesian positions in Å, from r²SCAN+rVV10, of the guest and of 24 of the sheet's atoms about its way.", "cell": [[13.155, 4.557, 0.0], [-10.524, 9.114, 0.0], [0.0, 0.0, 18.0]], "empty": ["O 1.32 2.29 2.15", "O 1.31 2.26 -2.15", "O 2.62 0.00 2.15", "O 2.65 0.00 -2.15", "O -1.31 2.27 2.15", "O -1.32 2.29 -2.15", "Si -2.63 -1.52 1.61", "O -2.63 -1.52 0.00", "Si -2.63 -1.52 -1.61", "Si 0.00 -3.04 1.61", "O 0.00 -3.04 0.00", "Si 0.00 -3.04 -1.61", "O -1.31 -2.27 2.15", "O -1.32 -2.29 -2.15", "Si -2.63 1.52 1.61", "O -2.63 1.52 0.00", "Si -2.63 1.52 -1.61", "O -2.64 0.00 2.15", "O -2.62 0.00 -2.15", "Si 2.63 -1.52 1.61", "O 2.63 -1.52 0.00", "Si 2.63 -1.52 -1.61", "O 1.32 -2.29 2.15", "O 1.31 -2.26 -2.15"], "landing_from_above": ["Ti -1.33 -2.31 4.62", "O 1.29 2.23 2.15", "O 1.31 2.27 -2.15", "O 2.68 0.01 2.15", "O 2.64 0.00 -2.15", "O -1.34 2.33 2.15", "O -1.32 2.29 -2.15", "Si -2.64 -1.51 1.62", "O -2.62 -1.53 0.01", "Si -2.63 -1.52 -1.61", "Si 0.01 -3.04 1.62", "O -0.01 -3.03 0.01", "Si 0.00 -3.04 -1.61", "O -1.34 -2.32 2.17", "O -1.32 -2.29 -2.15", "Si -2.63 1.53 1.61", "O -2.63 1.53 0.00", "Si -2.63 1.52 -1.61", "O -2.58 0.01 2.14", "O -2.62 0.00 -2.14", "Si 2.64 -1.51 1.61", "O 2.64 -1.51 0.00", "Si 2.63 -1.52 -1.61", "O 1.30 -2.23 2.14", "O 1.31 -2.27 -2.14"], "top_of_the_path": ["Ti -0.05 -0.08 1.20", "O 1.19 2.05 2.07", "O 1.32 2.28 -2.12", "O 2.88 0.00 2.18", "O 2.66 0.00 -2.15", "O -1.45 2.48 2.18", "O -1.33 2.30 -2.15", "Si -2.68 -1.50 1.60", "O -2.77 -1.50 0.00", "Si -2.65 -1.51 -1.61", "Si 0.04 -3.06 1.60", "O 0.08 -3.14 0.00", "Si 0.02 -3.04 -1.61", "O -1.30 -2.24 2.04", "O -1.33 -2.30 -2.09", "Si -2.65 1.55 1.61", "O -2.68 1.54 0.00", "Si -2.63 1.52 -1.62", "O -2.54 0.02 2.17", "O -2.63 0.00 -2.15", "Si 2.68 -1.51 1.61", "O 2.68 -1.55 0.00", "Si 2.64 -1.52 -1.62", "O 1.29 -2.18 2.17", "O 1.32 -2.27 -2.15"]}, "run_times": ["relaxation with r²SCAN+rVV10 in our DFT code (12 atoms): 12 s on 8 vCPUs (AMD EPYC).", "starting structures, relaxed by the learned potential PET-MAD-S 1.6 (84 atoms): 62 s on 4 vCPUs (AMD EPYC).", "r²SCAN+rVV10 relaxations in our DFT code, with searches for lower electronic states, 13 runs (84 to 85 atoms): 29 to 721 s each on 16 vCPUs (AMD EPYC, Intel Xeon).", "a search for resting places and paths, by the learned potential PET-MAD-S 1.6 (85 atoms): 806 s on 8 vCPUs (AMD EPYC).", "r²SCAN+rVV10 climbing elastic band in our DFT code, with a search for lower electronic states at its top, 9 runs (85 atoms): 857 to 2,561 s each on 16 vCPUs (AMD EPYC).", "single points in our DFT code, with searches for lower electronic states, by r²SCAN+rVV10, rev-vdW-DF2, RPBE, 4 runs (1 to 85 atoms): 60 to 559 s each on 16 vCPUs (AMD EPYC).", "HSE06+rVV10 single point in our DFT code, started from r²SCAN+rVV10's, with searches for lower electronic states, 4 runs (1 to 85 atoms): 18 to 50 s each on one H200.", "single points in our DFT code, with searches for lower electronic states, by r²SCAN+rVV10 (84 atoms): 36 s on 16 vCPUs (AMD EPYC).", "r²SCAN+rVV10 single points of the free atom in our DFT code, from 2 starts of its spin, with searches for lower electronic states (1 atoms): 177 s on 8 vCPUs (Intel Xeon).", "rev-vdW-DF2 single points of the free atom in our DFT code, from 2 starts of its spin, with searches for lower electronic states (1 atoms): 237 s on 8 vCPUs (Intel Xeon).", "RPBE single points of the free atom in our DFT code, from 2 starts of its spin, with searches for lower electronic states (1 atoms): 212 s on 8 vCPUs (Intel Xeon).", "HSE06+rVV10 single points of the free atom in our DFT code, from 2 starts of its spin, with searches for lower electronic states (1 atoms): 242 s on 8 vCPUs (AMD EPYC).", "r²SCAN+rVV10 relaxation of the solid metal in our DFT code (2 atoms): 27 s on 8 vCPUs (AMD EPYC)."]}